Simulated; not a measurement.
{"formula": "AgCr2Te4", "space_group": "Fd-3m", "property": "vacancy", "of": {"defect": "Cr vacancy", "ends_as": "Ag on Cr's site, 4.7 Å from a vacancy of Ag", "charge": 0}, "method": {"name": "r²SCAN+rVV10 supercell, relaxed in a fixed cell", "program": "dft", "known_error": "In 25 pure metals the vacancy's energy was 0.3 eV from the measured one on average and up to 1.1 eV off; no alloy or metallic compound was checked, and of magnetic compounds only two oxides, whose O vacancies were 0.3 and 0.9 eV too high."}, "notes": ["It is in a ferromagnetic supercell of 56 atoms that repeats every 11.4 Å.", "In the compound the chemical potential of Cr is at most its element's, and wherever it is lower, the vacancy costs less by as much.", "The values leave out spin–orbit coupling.", "The remaining notes are on the crystal's structure and ground state.", "r²SCAN+rVV10 can give a metal moments that are too large, or that the real one lacks, and can choose the wrong order."], "structure": {"origin_choice": 2, "cell": {"a": 11.422}, "sites": [["Ag", "8a", 0.125, 0.125, 0.125], ["Cr", "16d", 0.5, 0.5, 0.5], ["Te", "32e", 0.2618, 0.2618, 0.2618]], "relaxed_in": "r²SCAN+rVV10", "starting_structure": "a measured one from the Crystallography Open Database"}, "values": {"formation_energy_with_its_atom_put_in_its_element_eV": 2.39, "the_same_with_no_atom_moved_eV": 3.0, "element_as": "antiferromagnetic bcc Cr (space group Im-3m)", "change_of_net_moment_muB": -3.4}, "ground_state": {"method": "r²SCAN+rVV10", "program": "dft", "energy_above_hull_meV_per_atom": 0, "magnetic_order": "ferromagnetic"}, "notes_on_the_results": {"notes": ["Relaxing moves the nearest atoms: 6 Te by 0.11 Å outwards on average. One Ag atom moves into the empty site and leaves its own, so the defect is an antisite, 4.7 Å from a vacancy of Ag. The distances that shorten by 0.4 Å or more, to under 3.6 Å, are 2 Ag–Te from 6.07 to 2.81 Å, 2 Ag–Te from 4.78 to 2.82 Å and 1 Ag–Te from 7.24 to 2.86 Å.", "A learned potential (PET-OMat) gave DFT its first guess, and found no other low minimum by pushing the atoms around this vacancy. The potential also relaxed nearby atoms of other elements into the empty site. Only its lowest result was a further starting structure for DFT, with one Ag moved in from 4.7 Å away. That led to the lowest form. No run began with a new bond between the anions around the site that the Ag left, which might lower the form with the moved Ag. A form with the site still empty could persist behind a barrier, which wasn't calculated. Such a search can miss a still lower form. Also relaxed: the same site from its first guess, 0.53 eV higher (its largest move is Te's 0.06 Å).", "The remaining notes are on the crystal's structure and ground state.", "Spin–orbit coupling takes the ground state's density of states at the Fermi level from 0.37 to 0.29 per eV per atom."]}, "run_times": {"this_property": ["The learned potential PET-OMat, relaxations of a supercell with a vacancy (55 atoms, 1 defect position): 34 s on 16 vCPUs (Intel Xeon).", "r²SCAN+rVV10 relaxation in a fixed cell (55 atoms, 3×3×3 k-mesh, spin-polarised, 4 steps): 61 s on 16 vCPUs (AMD EPYC).", "r²SCAN+rVV10 single point, 3 runs (spin-polarised): from 15 s (14 atoms, 500 k-points) to 2.0 min (55 atoms, 5×5×5 k-mesh) on 16 vCPUs (AMD EPYC), summing to 3.1 min.", "r²SCAN+rVV10 single point (14 atoms, 108 k-points, spin-polarised): 23 s on 4 vCPUs (AMD EPYC).", "r²SCAN+rVV10 relaxation in a fixed cell, 2 runs (3×3×3 k-mesh, spin-polarised, 4 steps): 4.9 min (55 atoms) and 22 min (56 atoms) on 16 vCPUs (Intel Xeon).", "r²SCAN+rVV10 single point, 2 runs (55 atoms, spin-polarised): 8.4 min (3×3×3 k-mesh) and 21 min (5×5×5 k-mesh) on 16 vCPUs (Intel Xeon).", "Together these used 16 vCPU-hours.", "Its runs, timed or not, include those on the perfect crystal, but not any shared ones behind its element's energy.", "Besides those, the learned potential PET-OMat, relaxations with an atom of another element moved into the empty site: 11 min on 16 vCPUs (AMD EPYC), for 64 vacancies at once."]}}